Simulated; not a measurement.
{"formula": "SrVNiAs2", "space_group": "I-4m2", "property": "relaxed structure and formation energy", "method": {"name": "r²SCAN", "program": "dft", "known_error": "On magnetic metals in our tests, it missed measured formation enthalpies by 0.08 eV per atom and volumes by 2% on average. Its competing phases and elements may have used any of our builds. Put on one zero, their energies agreed within 0.13 meV per atom in nine of ten, but about one magnetic run in fifty ended in another state."}, "notes": ["A learned potential took the relaxation's first steps, and DFT finished it. No distortion of lower symmetry was looked for, except any that an order of spins or orbitals brings, so the crystal may be unstable against one.", "The hull is built from a list of measured and predicted phases of these elements, in the same method. Most of those were relaxed by a learned potential and then loosely by DFT, which in a few left the potential's cell as it was.", "In our tests the cohesive energies of 22 transition metals missed by 0.4 eV per atom on average, and a compound carries its elements' errors in proportion.", "The states at the Fermi level are averaged over about 0.1 eV.", "Our list of phases has no other structure of this formula, so none was compared.", "r²SCAN can give a metal moments that are too large, or that the real one lacks, and can choose the wrong order."], "structure": {"cell": {"a": 3.971, "c": 12.534}, "sites": [["Sr", "2a", 0, 0, 0], ["V", "2c", 0, 0.5, 0.25], ["Ni", "2d", 0, 0.5, 0.75], ["As", "4e", 0, 0, 0.3593]], "relaxed_in": "r²SCAN", "before_relaxation": {"source": "a calculated one from the Alexandria database", "space_group": "I-4m2", "cell": {"a": 3.994, "c": 12.484}, "sites": [["Sr", "2a", 0, 0, 0], ["V", "2c", 0, 0.5, 0.25], ["Ni", "2d", 0, 0.5, 0.75], ["As", "4e", 0, 0, 0.3605]]}}, "values": {"formation_energy_eV_per_atom": -0.845, "energy_above_hull_meV_per_atom": 0, "cohesive_energy_eV_per_atom": 4.22, "band_gap_eV": 0.0, "states_at_fermi_level_per_eV_per_atom": 0.38, "unenhanced_sommerfeld_coefficient_mJ_per_K2_per_mol_of_atoms": 0.9, "density_g_per_cm3": 5.83, "volume_Å3_per_atom": 19.76, "magnetic_order": "antiferromagnetic", "kind_of_order_is_decided_in_this_method": true, "net_moment_μB_per_formula_unit": 0.0, "dimensions_of_bonding": 3, "is_polar": false, "nearest_neighbours_Å": {"Ni–As": 2.41, "V–As": 2.41, "Sr–As": 3.32}, "neighbours": {"Sr": "8 As at 3.32 Å [SrAs₈ cube]", "V": "4 As at 2.41 Å and 4 Ni at 2.81 Å [VAs₄ tetrahedron]", "Ni": "4 As at 2.41 Å and 4 V at 2.81 Å [NiAs₄ tetrahedron]", "As": "2 V at 2.41 Å, 2 Ni at 2.41 Å and 4 Sr at 3.32 Å"}, "shortest_distances_of_other_pairs_Å": {"Sr–V": 3.71, "Sr–Ni": 3.71, "Sr–Sr": 3.97, "V–V": 3.97, "Ni–Ni": 3.97}, "lowest_mixture_of_other_formulas": [{"formula": "VNiAs", "space_group": "Pnma", "share_of_atoms": 0.6, "formation_energy_eV_per_atom": -0.503, "structure_is_from": "the Materials Project"}, {"formula": "SrAs", "space_group": "P-62m", "share_of_atoms": 0.4, "formation_energy_eV_per_atom": -1.291, "structure_is_from": "the Materials Project"}], "energy_above_that_mixture_meV_per_atom": -27}, "notes_on_the_results": {"notes": ["Through its 8 As, Sr shares faces with 4 Sr, edges with 4 Sr, 4 V and 4 Ni, and corners with 8 V and 8 Ni. Through its 4 As, V shares edges with 4 Sr and 4 Ni, and corners with 8 Sr and 4 V (V–As–V 111°). Through its 4 As, Ni shares edges with 4 Sr and 4 V, and corners with 8 Sr and 4 Ni (Ni–As–Ni 111°).", "The formation energy is relative to fcc Sr (ferromagnetic in r²SCAN, unlike the real metal; the moments lower that metal by about 8 meV per Sr atom), bcc V, ferromagnetic fcc Ni and black As (not its usual form)."]}, "run_times": {"relaxation_and_ground_state": ["The learned potential PET-OMat, first guess at the structure, which DFT may not use (5 atoms): 12 s on 4 vCPUs (AMD EPYC).", "r²SCAN single point, 8 runs: from 9 s (5 atoms, 400 k-points, light settings) to 50 s (10 atoms, 200 k-points, spin-polarised, light settings) on 4 vCPUs (AMD EPYC), summing to 2.8 min.", "r²SCAN single point, 4 runs (spin-polarised): from 15 s (20 atoms, 98 k-points, light settings) to 46 s (20 atoms, 144 k-points, light settings) on 16 vCPUs (AMD EPYC), summing to 95 s.", "r²SCAN relaxation (5 atoms, 400 k-points, spin-polarised, 5 steps): 26 s on 4 vCPUs (AMD EPYC).", "r²SCAN single point with band energies (10 atoms, 486 k-points, bands at 126 k-points, spin-polarised): 32 s on 16 vCPUs (AMD EPYC).", "Together these used 48 vCPU-minutes."]}}